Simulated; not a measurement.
{"formula": "CaLaMgSn", "space_group": "F-43m", "property": "Mössbauer parameters", "of": {"nucleus": "119Sn"}, "method": {"name": "r²SCAN", "program": "dft", "known_error": "In our tests its isomer shifts missed 27 measured ones by 0.12 mm/s on average, and its splittings were typically a quarter off, and too large for tin(II)."}, "notes": ["The parameters are for atoms at rest. Velocities are for the γ ray of 23.87 keV.", "The isomer shift is against CaSnO₃ or SnO₂, from the density at the nucleus by a straight line that is fitted to the measured shifts of 27 sites. How well it ranks similar crystals hasn't been tested.", "The values leave out spin–orbit coupling."], "structure": {"cell": {"a": 7.79}, "sites": [["Ca", "4a", 0, 0, 0], ["La", "4b", 0.5, 0.5, 0.5], ["Mg", "4c", 0.25, 0.25, 0.25], ["Sn", "4d", 0.75, 0.75, 0.75]], "relaxed_in": "r²SCAN", "starting_structure": "a calculated one from the Alexandria database"}, "values": {"sites": {"Sn": {"isomer_shift_mm_per_s": 1.97, "quadrupole_splitting_mm_per_s": 0}}}, "ground_state": {"method": "r²SCAN", "program": "dft", "energy_above_hull_meV_per_atom": 134, "magnetic_order": "none"}, "notes_on_the_results": {"notes": ["By Löwdin's projections, Sn's valence shell holds 1.46 s and 3.31 p electrons. These counts move charge from anions to cations, so they compare only between sites with like neighbours, and to about 0.03 electron. In a few test crystals an s electron was worth about +3.6 mm/s of shift, and a p electron −0.4."]}, "run_times": {"this_property": ["r²SCAN single point with electric field gradients, 2 runs (4 atoms): 26 s (15×15×15 k-mesh) and 50 s (20×20×20 k-mesh) on 4 vCPUs (Intel Xeon).", "r²SCAN single point (4 atoms, 12×12×12 k-mesh): 20 s on 4 vCPUs (Intel Xeon).", "Together these used 6.4 vCPU-minutes."]}}